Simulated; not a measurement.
{"formula": "Ba7SrPd3", "space_group": "Cm", "property": "surface energy and work function", "of": {"face": "(1 1 -1)", "terminations": ["2 Ba, with 2 Pd at 0.30 Å beneath it as cut", "2 Ba, with Pd at 0.37 Å, 2 Ba at 0.73 Å and Sr at 3.45 Å beneath it as cut"]}, "method": {"name": "r²SCAN+rVV10 on a slab", "program": "dft", "known_error": "In our r²SCAN tests, work functions were 0.2 eV too low on average and up to 0.7 (37 faces of 16 crystals), and five elements' mean surface energies within 21% of measurement; compounds' are untested."}, "notes": ["The surface stress is rough: in our test on one face of a metal, it went from 0.8 to 1.9 N/m with the mesh and the thickness.", "Layers, chains or molecules can stay where the learned potential left them, with forces under the limit, so the outer atoms' moves are unsure.", "The cut breaks 3.9 Ba–Pd (3.12 to 3.16 Å) bonds per nm², for the two new faces together.", "The slab's two sides differ, so its energy and stress are their means, and any pair of numbers is in the order of the terminations.", "The slab is bare and stoichiometric. A learned potential (PET-OMat) chose its cut and starting positions, from which r²SCAN+rVV10 relaxed it, with its middle held. A reconstruction may have been missed, and no other thickness was tried."], "structure": {"cell": {"a": 14.95, "b": 9.043, "c": 10.782, "beta": 133.63}, "sites": [["Ba", "2a", 0, 0, 0], ["Ba", "2a", 0.0715, 0, 0.6712], ["Ba", "2a", 0.5012, 0, 0.994], ["Ba", "4b", 0.253, 0.2445, 0.5054], ["Ba", "4b", 0.3178, 0.2429, 0.1626], ["Sr", "2a", 0.5618, 0, 0.6641], ["Pd", "2a", 0.2848, 0, 0.334], ["Pd", "4b", 0.0355, 0.2501, 0.8324]], "relaxed_in": "r²SCAN+rVV10", "starting_structure": "a calculated one from the Alexandria database", "slab": {"atoms": 22, "thickness_A": 13.9, "surface_cell": {"a": 8.74, "b": 9.02, "gamma": 104.8}}}, "values": {"mean_surface_energy_J_per_m2": 0.46, "work_function_eV": [2.36, 2.45], "mean_tensile_surface_stress_averaged_over_directions_N_per_m": 0.1, "outer_atoms_move_out_from_slab_middle_A": [{"Ba": {"least": -0.04, "greatest": 0.1}}, {"Ba": -0.07}]}, "ground_state": {"method": "r²SCAN+rVV10", "program": "dft", "energy_above_hull_meV_per_atom": 8, "magnetic_order": "none"}, "notes_on_the_results": {"notes": ["Another cut of this face gives 0.46 J/m², as the mean of its two sides."]}, "run_times": {"this_property": ["The learned potential PET-OMat, first guess at the structure, which DFT may not use (11 atoms): 10 s on 4 vCPUs (AMD EPYC).", "The learned potential PET-OMat, screening and relaxations of candidate slabs, 3 runs (at most 112 atoms): from 54 s (1 face) to 1.9 min (14 faces) on 16 vCPUs, summing to 4.0 min.", "r²SCAN+rVV10 relaxation in a fixed cell, 5 runs (22 atoms, cell with vacuum): from 58 s (16 k-points, 4 steps) to 2.3 min (20 k-points, 5 steps) on 16 vCPUs (Intel Xeon), summing to 9.1 min.", "r²SCAN+rVV10 single point, 8 runs: from 24 s (11 atoms, 324 k-points) to 2.4 min (11 atoms, 420 k-points) on 16 vCPUs, summing to 12 min.", "Together these used 6.6 vCPU-hours.", "These runs were for 5 cuts of its faces together."]}}